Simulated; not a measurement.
{"formula": "SrZnAsF", "space_group": "P4/nmm", "property": "Bader charges", "method": {"name": "r²SCAN, with Bader's analysis of the density", "program": "our DFT code", "known_error": "In our tests on over 100 crystals, our DFT code's and VASP's mean charges of an element differed by 0.01 e in the median, and by about 0.3 e at most, in perchlorates, where our DFT code's match a calculation with all the electrons."}, "notes": ["A Bader charge is not an oxidation state: in a salt it's usually smaller, and in an alloy it also counts how the atoms share the space.", "Our own script averages the atoms' charges, and gives any maximum of the density on a bond between two like atoms of a non-metal or metalloid to those atoms."], "values": {"mean_charges_e": {"Sr": 1.61, "Zn": 0.52, "As": -1.26, "F": -0.87}, "mean_basin_volumes_Å3": {"Sr": 17.5, "Zn": 14.4, "As": 30.5, "F": 14.2}}, "structure": {"origin_choice": 2, "cell": {"a": 4.098, "c": 9.123}, "sites": [["Sr", "2c", 0.25, 0.25, 0.3467], ["Zn", "2a", 0.75, 0.25, 0], ["As", "2c", 0.25, 0.25, 0.8317], ["F", "2b", 0.75, 0.25, 0.5]], "relaxed_in": "r²SCAN", "starting_structure": "a calculated one from the Materials Project"}, "ground_state": {"method": "r²SCAN", "program": "our DFT code", "energy_above_hull_meV_per_atom": 0, "magnetic_order": "none"}, "notes_on_the_results": {"notes": ["The remaining notes are on the crystal's structure and ground state.", "At its size, the gap in r²SCAN is typically 20 to 40% too narrow, by our tests, and can be under half the real one."]}, "run_times": {"this_property": ["Our DFT code, r²SCAN single point with Bader charges (8 atoms, 256 k-points): 12 s on 4 vCPUs (Intel Xeon)."]}}